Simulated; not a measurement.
{"formula": "Ba2LaGaTe5", "space_group": "Cmc2_1", "property": "orbital make-up of the electronic states", "method": {"name": "r²SCAN+rVV10, with Löwdin's projections of the states", "program": "our DFT code", "known_error": "In our tests on 61 crystals, our DFT code and VASP agreed within 0.05 eV on a centre and 1 point on a share nine times in ten, but another choice of orbitals often changes a share by 10 to 60% of itself, and typically moves a centre by 0.1 eV, or by 0.3 for an early metal's d and 0.7 for a metal's p."}, "notes": ["Our DFT code projects the states on free atoms' orbitals, made orthogonal by Löwdin's method, and our own script averages over energy, so counts and shares are approximate.", "A shell's centre is the mean energy of the middle 80% of its filled states, over all its element's atoms, and its marks are the means around their 10% and 90% points. Its count includes its share of the bonds, so a formally empty shell has one too.", "Energies are from the valence-band top, and states are counted down to −12 eV, or −17 for Ba 5p, La 5d, Ga 4s, Ga 4p, Te 5s and Te 5p. A shell may have gaps between its marks, so its centre is a mean and needn't be a level. Weight in a distant band can pull a mark far out, and the centre too.", "The shares of the highest filled and the lowest empty state are means over any states that are degenerate with them. Those within 0.3 eV can differ, since a flatter band nearby can outweigh that state.", "The rest of the states lies in shells that aren't named, such as most elements' outer s, or in no orbital, as between the atoms. Most metals' empty p shells aren't projected on, so their neighbours' counts and shares take in part of that weight.", "The empty d shell of Ba is projected on for the shares, and not for the counts.", "The d shells of Ba and La are wide enough to take in part of the neighbours' states, so their weight in the filled states can be too high.", "The f shell of La is empty in the free atom, so its count is mixed in from other states, and its weight in the filled states depends much on the projection.", "These states are calculated without spin–orbit coupling, which would split Ba 5p and Te 5p.", "The remaining notes are on the crystal's structure and ground state.", "Without spin–orbit coupling, a narrow gap in r²SCAN+rVV10 of a compound of Sb, Te, Hg or Tl can be too wide as well as too narrow.", "With spin–orbit coupling a gap in r²SCAN+rVV10 is usually too narrow, so it needn't be nearer the real one than the gap without."], "structure": {"cell": {"a": 4.549, "b": 20.348, "c": 14.267}, "sites": [["Ba", "4a", 0, 0.1207, 0], ["Ba", "4a", 0, 0.1217, 0.3529], ["La", "4a", 0, 0.1999, 0.6594], ["Ga", "4a", 0, 0.4419, 0.2668], ["Te", "4a", 0, 0.0352, 0.6628], ["Te", "4a", 0, 0.2993, 0.0061], ["Te", "4a", 0, 0.3155, 0.322], ["Te", "4a", 0, 0.353, 0.6761], ["Te", "4a", 0, 0.4979, 0.9257]], "relaxed_in": "r²SCAN+rVV10", "starting_structure": "a calculated one from the Alexandria database"}, "values": {"filled_shells": {"Ba 5p": {"electrons_per_atom": 6.0, "centre_eV": -12.88, "lower_mark_eV": -13.0, "upper_mark_eV": -12.4}, "La 5d": {"electrons_per_atom": 1.9, "centre_eV": null, "lower_mark_eV": null, "upper_mark_eV": -0.9}, "La 4f": {"electrons_per_atom": 0.2, "centre_eV": -0.95, "lower_mark_eV": -3.4, "upper_mark_eV": -0.3}, "Ga 4s": {"electrons_per_atom": 1.2, "centre_eV": -6.65, "lower_mark_eV": -11.2, "upper_mark_eV": -4.6}, "Ga 4p": {"electrons_per_atom": 1.9, "centre_eV": null, "lower_mark_eV": null, "upper_mark_eV": -1.6}, "Te 5s": {"electrons_per_atom": 1.8, "centre_eV": -10.1, "lower_mark_eV": -11.3, "upper_mark_eV": -8.3}, "Te 5p": {"electrons_per_atom": 4.8, "centre_eV": -1.59, "lower_mark_eV": -3.4, "upper_mark_eV": -0.6}}, "shares_within_0.3_eV_of_the_valence_band_top_percent": {"Te 5p": 89, "La 4f": 3, "La 5d": 2, "Ba 5d": 2, "the rest": 2}, "shares_within_0.3_eV_of_the_conduction_band_bottom_percent": {"Te 5p": 34, "Ga 4s": 31, "Ga 4p": 15, "Te 5s": 6, "Ba 5d": 5, "La 5d": 3, "La 4f": 1, "the rest": 5}, "shares_of_the_highest_filled_state_percent": {"Te 5p": 90, "La 4f": 5, "Ba 5d": 2, "La 5d": 1, "the rest": 2}, "shares_of_the_lowest_empty_state_percent": {"Ga 4s": 33, "Te 5p": 29, "Ga 4p": 15, "Te 5s": 8, "Ba 5d": 6, "La 5d": 3, "La 4f": 1, "the rest": 4}}, "ground_state": {"method": "r²SCAN+rVV10", "program": "our DFT code", "energy_above_hull_meV_per_atom": 13, "magnetic_order": "none"}, "notes_on_the_results": {"notes": ["Part of La 5d lies far down, among the s bands, which pull its lower mark down to −9.0 eV, and can pull its centre too, which comes out at −2.39 eV, so neither is given as a value.", "Part of Ga 4p lies far down, among the s bands, which pull its lower mark down to −10.7 eV, and can pull its centre too, which comes out at −4.48 eV, so neither is given as a value.", "The highest energy at which Ba 5p holds most of the states is −12.65 eV, and the next band begins 1.20 eV above that."]}, "run_times": {"this_property": ["Our DFT code, r²SCAN+rVV10 single point with density of states, 2 runs (18 atoms, 147 k-points, 676-point k-mesh for the density of states): 4.3 to 6.9 min each on 16 vCPUs (AMD EPYC).", "Of these, the runs added for the analysis of the shells (methods run: r²SCAN+rVV10) used 1.8 vCPU-hours.", "Of these, the runs added for the analysis of the band edges (methods run: r²SCAN+rVV10) used 69 vCPU-minutes.", "A calculation may also rest on runs that weren't added for it."]}}